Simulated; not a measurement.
{"formula": "Ba3GeS5", "space_group": "Pnma", "property": "relaxed structure and ground state", "method": {"name": "PBE", "program": "dft", "in_general": "The crystal is relaxed with density functional theory in a plane-wave PAW code, using PBE, a GGA functional, with spin. DFT starts from a learned potential's guess (PET-MAD or PET-OMat) where that lies near the starting structure, and from the starting structure too where the guess goes far. A few collinear magnetic orders are tried wherever a moment survives, and the relaxation keeps the starting symmetry unless such an order lowers it. All this is at 0 K, for perfectly ordered crystals, without zero-point energy, spin–orbit coupling, a Hubbard U or long-range dispersion forces."}, "structure": {"cell": {"a": 12.152, "b": 9.611, "c": 8.737}, "sites": [["Ba", "4c", 0.0175, 0.25, 0.1157], ["Ba", "8d", 0.1843, 0.0183, 0.5779], ["Ge", "4c", 0.4021, 0.25, 0.8045], ["S", "4c", 0.2206, 0.25, 0.8497], ["S", "4c", 0.2655, 0.25, 0.3175], ["S", "4c", 0.5008, 0.25, 0.0175], ["S", "8d", 0.0551, 0.5602, 0.1756]], "relaxed_in": "PBE", "starting_structure": "a measured one from the Crystallography Open Database", "before_relaxation": {"space_group": "Pnma", "cell": {"a": 12.053, "b": 9.55, "c": 8.598}, "sites": [["Ba", "4c", 0.0215, 0.25, 0.1114], ["Ba", "8d", 0.1808, 0.0182, 0.5771], ["Ge", "4c", 0.4008, 0.25, 0.805], ["S", "4c", 0.2196, 0.25, 0.851], ["S", "4c", 0.2664, 0.25, 0.3186], ["S", "4c", 0.4972, 0.25, 0.0214], ["S", "8d", 0.0571, 0.5592, 0.1806]]}}, "values": {"volume_Å3_per_atom": 28.34, "density_g_per_cm3": 4.2, "formation_energy_eV_per_atom": -1.621, "band_gap_eV": 2.06, "least_direct_gap_eV": 2.16, "magnetic_order": "none"}, "measured": ["Measured at an unlisted temperature: a = 12.053 Å, b = 9.550 Å and c = 8.598 Å (Pan et al., Journal of Solid State Chemistry, 2014; COD 1562237). The relaxed volume is 3.1% larger. In the measured cell, the relaxed fractional coordinates put every atom within 0.07 Å of its measured place."], "notes_on_the_results": {"notes": ["Relaxed Ba₃GeS₅: space group Pnma, 36 atoms in the primitive cell, 28.34 Å³ per atom, 4.20 g/cm³", "Neighbours: Ba1 has 8 S at 3.06 to 3.49 Å [distorted BaS₈ triangular dodecahedron]. Ba2 has 9 S at 3.26 to 3.92 Å and 1 Ge at 3.67 Å. Ge has 4 S (3 at 2.21 and 1 at 2.24 Å) [GeS₄ tetrahedron]. S1 and S3 have 1 Ge at 2.21 to 2.24 Å and 5 Ba at 3.21 to 3.46 Å. S2 has 6 Ba at 3.12 to 3.49 Å. S4 has 1 Ge at 2.21 Å and 5 Ba at 3.06 to 3.92 Å.", "Formation energy: −1.621 eV per atom, from bcc Ba (space group Im-3m), Ge (space group Fd-3m) and orthorhombic S₈ (space group Fddd).", "Magnetism: no moments survive from a start with parallel spins.", "Band gap (PBE): 2.06 eV, indirect, from Γ to a point near k = (0, 0, 0.43). The least direct gap is 2.16 eV, at a point near k = (0, 0, 0.33). Here k is in the reciprocal axes of the conventional cell."]}, "run_times": {"this_calculation": ["The learned potential PET-MAD, first guess at the structure, which DFT may not use (36 atoms): 13 s on 4 vCPUs (AMD EPYC).", "PBE single point (36 atoms, 12 k-points, spin-polarised): 33 s on 4 vCPUs (AMD EPYC).", "PBE single point (36 atoms, 54 k-points): 13 s on 16 vCPUs (AMD EPYC).", "PBE relaxation (36 atoms, 12 k-points, 5 steps): 10 s on 16 vCPUs (AMD EPYC).", "PBE single point with band energies, 3 runs (36 atoms, 12 k-points): from 12 s (bands at 15 k-points) to 27 s (bands at 48 k-points) on 16 vCPUs (AMD EPYC), summing to 56 s.", "Together these used 24 vCPU-minutes."]}}